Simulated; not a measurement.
{"material": "AlN with Zn on 12.5% of the cation sites and Ge on 12.5% of the cation sites, stress-free", "series": ["AlN with 6 Zn on cation sites and 6 X on cation sites, in a cell of 48 formula units, stress-free: the element X changes", "AlN with 6 X on cation sites and 6 Ge on cation sites, in a cell of 48 formula units, stress-free: the element X changes", "AlN with n Zn on cation sites and n Ge on cation sites, in a cell of 48 formula units, stress-free: the number n changes"], "method": "Plane-wave PAW DFT in our DFT code, with static nuclei, in a neutral periodic cell of 48 formula units, Al36Zn6Ge6N48. Structures were searched with the learned potential PET-MAD, which also proposed the steps, and relaxed on r²SCAN+rVV10's forces at the k-point (¼, ¼, ¼). Values in r²SCAN, PBEsol and LDA are each relaxed again in that functional, on its own lattice, and HSE06's are single points on the r²SCAN+rVV10 structures. Energies, gaps and charges are taken on four k-points that include Γ, after a search for lower electronic states, which also tries spin in the main method, and in the others if the gap is narrow. A gap is between the last filled and the first empty level there, a defect's included. The smooth cutoff is centred at 570 eV, or 510 eV in HSE06. The cell's size and c/a are free, and it keeps its hexagonal or cubic shape. The cations are in one fixed quasi-random arrangement. Coordinations are Hoppe's effective ones, with their weighted bond lengths. The layered structure is the wurtzite's own cell, relaxed with each column's mean buckling held at zero, so it needn't be a minimum. Rock salt and zinc blende have a quasi-random arrangement of their own. Two cells' levels are lined up by the mean electrostatic potential at their N atoms. There is no vibrational, surface or interface energy.", "known_errors": ["The checks against measurements give mean differences, for r²SCAN+rVV10 unless another method is named. Our marks were set beforehand. A value's is in brackets, and changes between compositions or stresses have to be within 50% of their size, with 80% going the right way.", "The lattice constant a, against AlScN and GaScN films: 0.8% off on 13 values (mark 1%); the changes are 31% off; 9 of 9 go the right way. This met our marks.", "The ratio c/a, against AlScN, AlBN, GaScN and ZnMgO films: 0.9% off on 20 values (mark 1.5%); the changes are 33% off; 12 of 12 go the right way. This met our marks.", "The HSE06 gap, against AlScN, AlBN, AlYN and ZnMgO films: 12% off on 13 values (mark 10%); the changes are 39% off; 7 of 8 go the right way. This missed our marks.", "The dopant's share past which rock salt is lower than wurtzite, against where it first appears in films: 33% off on 4 values (mark 25%). This missed our marks. It's 49% against 35 to 40% in AlScN, 37% against 58% in ZnMgO, and 19% against 30% in AlCrN.", "Other dopants weren't checked, nor the effects of vacancies or strain.", "VASP's r²SCAN+rVV10 differs by 1% on 7 energies (of 339 meV per formula unit on average).", "In undoped crystals, on 33 energies (of 350 meV per formula unit on average), the differences from the RPA are 3% for r²SCAN+rVV10, 5% for r²SCAN, 9% for PBEsol, 6% for LDA and 4% for HSE06.", "A doped cell's stress-free phases are searched twice, the second time harder. So a lower form may remain.", "Another quasi-random arrangement of the dopants changed 36 energies between phases by 5% on average, and 27 meV per formula unit at most."], "energy_over_the_wurtzite_phase_meV_per_formula_unit": {"layered hexagonal (held flat)": {"r²SCAN+rVV10": 297.9, "r²SCAN": 307.9, "PBEsol": 263.6, "LDA": 266.3, "HSE06": 296.2, "methods_agree_on_the_sign": "yes"}, "rock salt": {"r²SCAN+rVV10": 438.0, "r²SCAN": 482.8, "PBEsol": 353.7, "LDA": 346.9, "HSE06": 443.0, "methods_agree_on_the_sign": "yes"}, "zinc blende": {"r²SCAN+rVV10": -7.6, "r²SCAN": -6.9, "PBEsol": -8.5, "LDA": -9.7, "HSE06": -1.9, "methods_agree_on_the_sign": "too close to tell"}}, "lowest_of_these": {"r²SCAN+rVV10": "zinc blende", "r²SCAN": "zinc blende", "PBEsol": "zinc blende", "LDA": "zinc blende", "HSE06": "zinc blende or wurtzite (within 2 meV)"}, "changes": {"from": "AlN, stress-free", "the layered hexagonal (held flat) phase's energy over the wurtzite phase's, in meV per formula unit": {"r²SCAN+rVV10": 80.5, "r²SCAN": 80.5, "PBEsol": 78.9, "LDA": 85.1, "HSE06": 80.3, "methods_agree_on_the_sign": "yes"}, "the rock salt phase's energy over the wurtzite phase's, in meV per formula unit": {"r²SCAN+rVV10": 137.1, "r²SCAN": 140.6, "PBEsol": 145.0, "LDA": 152.9, "HSE06": 152.6, "methods_agree_on_the_sign": "yes"}, "the zinc blende phase's energy over the wurtzite phase's, in meV per formula unit": {"r²SCAN+rVV10": -55.5, "r²SCAN": -55.2, "PBEsol": -53.0, "LDA": -54.8, "HSE06": -54.2, "methods_agree_on_the_sign": "yes"}, "the wurtzite phase's gap, in eV": {"r²SCAN+rVV10": -2.4, "r²SCAN": -2.41, "PBEsol": -2.13, "LDA": -2.26, "HSE06": -2.21, "methods_agree_on_the_sign": "yes"}, "the wurtzite phase's last filled and first empty levels, in eV": {"HSE06": [1.43, -0.77]}}, "phases": {"wurtzite": {"search": "PET-MAD relaxed 51 starts, of which 51 kept this phase, and r²SCAN+rVV10 refined 2.", "r²SCAN+rVV10": {"a_A": 3.124, "c_A": 5.037, "c_over_a": 1.613, "mean_u": 0.3798, "least_and_most_buckling_of_a_column_A": [0.51, 0.68], "volume_per_cation_site_A3": 21.28, "by_element": {"Al": {"coordination": 3.9, "bond_A": 1.886, "bader_charge_e": 2.5}, "Ge": {"coordination": 3.9, "bond_A": 1.874, "bader_charge_e": 2.07}, "Zn": {"coordination": 3.9, "bond_A": 2.013, "bader_charge_e": 1.11}, "N": {"coordination": 3.9, "bond_A": 1.896, "bader_charge_e": -2.27}}}, "r²SCAN": {"a_A": 3.128, "c_A": 5.045}, "PBEsol": {"a_A": 3.131, "c_A": 5.048}, "LDA": {"a_A": 3.105, "c_A": 5.007}, "gap_eV": {"r²SCAN+rVV10": 2.49, "r²SCAN": 2.49, "PBEsol": 1.98, "LDA": 2.16, "HSE06": 3.42}}, "layered hexagonal (held flat)": {"r²SCAN+rVV10": {"a_A": 3.302, "c_A": 4.257, "c_over_a": 1.289, "mean_u": 0.5, "least_and_most_buckling_of_a_column_A": [0.0, 0.0], "volume_per_cation_site_A3": 20.1, "by_element": {"Al": {"coordination": 4.4, "bond_A": 1.939, "bader_charge_e": 2.52}, "Ge": {"coordination": 4.4, "bond_A": 1.92, "bader_charge_e": 2.15}, "Zn": {"coordination": 4.5, "bond_A": 2.058, "bader_charge_e": 1.16}, "N": {"coordination": 4.4, "bond_A": 1.947, "bader_charge_e": -2.31}}}, "r²SCAN": {"a_A": 3.305, "c_A": 4.267}, "PBEsol": {"a_A": 3.312, "c_A": 4.266}, "LDA": {"a_A": 3.286, "c_A": 4.226}, "gap_eV": {"r²SCAN+rVV10": 1.72, "r²SCAN": 1.74, "PBEsol": 1.2, "LDA": 1.19, "HSE06": 2.65}, "last_filled_and_first_empty_levels'_shifts_from_the_wurtzite_phase_eV": {"HSE06": [0.94, 0.17]}}, "rock salt": {"search": "PET-MAD relaxed 51 starts, of which 51 kept this phase, and r²SCAN+rVV10 refined 2.", "r²SCAN+rVV10": {"a_A": 4.087, "volume_per_cation_site_A3": 17.07, "by_element": {"Al": {"coordination": 5.9, "bond_A": 2.031, "bader_charge_e": 2.54}, "Ge": {"coordination": 5.9, "bond_A": 2.012, "bader_charge_e": 2.18}, "Zn": {"coordination": 5.9, "bond_A": 2.127, "bader_charge_e": 1.22}, "N": {"coordination": 5.9, "bond_A": 2.037, "bader_charge_e": -2.33}}}, "r²SCAN": {"a_A": 4.093}, "PBEsol": {"a_A": 4.098}, "LDA": {"a_A": 4.063}, "gap_eV": {"r²SCAN+rVV10": 2.32, "r²SCAN": 2.32, "PBEsol": 1.74, "LDA": 1.8, "HSE06": 3.25}, "last_filled_and_first_empty_levels'_shifts_from_the_wurtzite_phase_eV": {"HSE06": [0.19, 0.02]}}, "zinc blende": {"search": "PET-MAD relaxed 51 starts, of which 51 kept this phase, and r²SCAN+rVV10 refined 2.", "r²SCAN+rVV10": {"a_A": 4.397, "volume_per_cation_site_A3": 21.25, "by_element": {"Al": {"coordination": 4.0, "bond_A": 1.887, "bader_charge_e": 2.49}, "Ge": {"coordination": 3.9, "bond_A": 1.871, "bader_charge_e": 2.05}, "Zn": {"coordination": 3.9, "bond_A": 2.015, "bader_charge_e": 1.08}, "N": {"coordination": 3.9, "bond_A": 1.896, "bader_charge_e": -2.26}}}, "r²SCAN": {"a_A": 4.404}, "PBEsol": {"a_A": 4.407}, "LDA": {"a_A": 4.371}, "gap_eV": {"r²SCAN+rVV10": 2.78, "r²SCAN": 2.8, "PBEsol": 2.23, "LDA": 2.26, "HSE06": 3.52}, "last_filled_and_first_empty_levels'_shifts_from_the_wurtzite_phase_eV": {"HSE06": [-0.2, -0.11]}}}, "r²SCAN+rVV10_structure_of_the_wurtzite_phase": {"cell_A": [[9.371, 0.0, 0.0], [0.0, 10.82, 0.0], [0.0, 0.0, 10.074]], "fractional_positions": {"Al": "0.9981 0.9989 0.9982; 0.1664 0.2500 0.9989; 0.0021 0.1647 0.2501; 0.1649 0.4128 0.2505; 0.0010 0.9994 0.5012; 0.1671 0.2469 0.5026; 0.0008 0.1665 0.7482; 0.1646 0.4141 0.7483; 0.0002 0.4980 0.9959; 0.9974 0.6664 0.2541; 0.1670 0.9225 0.2533; 0.9998 0.5016 0.5055; 0.1603 0.7541 0.5041; 0.9989 0.6674 0.7473; 0.1666 0.9166 0.7474; 0.3313 0.1649 0.2499; 0.4985 0.4148 0.2490; 0.4986 0.2465 0.5025; 0.3302 0.4986 0.9981; 0.5016 0.7502 0.9921; 0.5007 0.9235 0.2540; 0.5030 0.7551 0.5044; 0.5003 0.9163 0.7501; 0.8343 0.2500 0.9947; 0.6661 0.1639 0.2524; 0.6658 0.9995 0.5006; 0.8333 0.2449 0.5037; 0.6641 0.1665 0.7465; 0.8332 0.4154 0.7488; 0.6695 0.5001 0.9939; 0.8313 0.7534 0.9946; 0.8326 0.9217 0.2536; 0.6666 0.4997 0.5056; 0.8356 0.7536 0.5040; 0.6687 0.6675 0.7486; 0.8341 0.9187 0.7497", "Ge": "0.1668 0.7510 0.9947; 0.4999 0.2513 0.9990; 0.3329 0.6655 0.2498; 0.3317 0.4965 0.5035; 0.8360 0.4140 0.2524; 0.6694 0.6685 0.2534", "Zn": "0.3390 0.9989 0.9983; 0.3330 0.0011 0.5032; 0.3343 0.1642 0.7478; 0.5021 0.4144 0.7493; 0.3341 0.6712 0.7469; 0.6663 0.9984 0.9994", "N": "0.9988 0.9999 0.1882; 0.1638 0.2517 0.1891; 0.9990 0.1670 0.4373; 0.1646 0.4198 0.4374; 0.9996 0.0021 0.6889; 0.1543 0.2552 0.6857; 0.0003 0.1662 0.9402; 0.1655 0.4180 0.9405; 0.9975 0.4997 0.1900; 0.1667 0.7476 0.1892; 0.9974 0.6640 0.4390; 0.1539 0.9099 0.4344; 0.9985 0.5007 0.6917; 0.1542 0.7530 0.6867; 0.0007 0.6648 0.9426; 0.1570 0.9096 0.9387; 0.3332 0.9988 0.2018; 0.5027 0.2515 0.1903; 0.3325 0.1807 0.4331; 0.4997 0.4215 0.4366; 0.3326 0.9882 0.6977; 0.5095 0.2468 0.6816; 0.3352 0.1785 0.9510; 0.5000 0.4202 0.9564; 0.3308 0.5010 0.1926; 0.5012 0.7455 0.1900; 0.3324 0.6655 0.4373; 0.5110 0.9101 0.4359; 0.3236 0.4964 0.6821; 0.5124 0.7511 0.6852; 0.3306 0.6650 0.9537; 0.5031 0.9054 0.9337; 0.6682 0.0010 0.2007; 0.8331 0.2530 0.1886; 0.6678 0.1686 0.4382; 0.8337 0.4155 0.4382; 0.6695 0.0007 0.6888; 0.8339 0.2503 0.6905; 0.6652 0.1792 0.9368; 0.8350 0.4174 0.9407; 0.6706 0.5012 0.1916; 0.8315 0.7496 0.1896; 0.6688 0.6648 0.4372; 0.8343 0.9163 0.4412; 0.6794 0.5061 0.6869; 0.8342 0.7508 0.6905; 0.6686 0.6639 0.9411; 0.8435 0.9120 0.9356"}}, "run_times": ["one phase's search with PET-MAD, and its r²SCAN+rVV10 relaxations in our DFT code, 6 runs (96 atoms): 72 to 354 s each on 8 vCPUs (AMD EPYC, AMD EPYC 9755, Intel Xeon, Intel Xeon 6975P-C).", "one route's r²SCAN+rVV10 relaxations and elastic bands in our DFT code, with starts and steps from PET-MAD (96 atoms): 749 s on 8 vCPUs (AMD EPYC 9755).", "r²SCAN+rVV10 single points in our DFT code, with a search for lower electronic states and Bader charges (96 atoms): 428 s on 8 vCPUs (AMD EPYC 9755).", "the phases, bands and saddle relaxed again in r²SCAN, in our DFT code, with steps from PET-MAD (96 atoms): 516 s on 8 vCPUs (AMD EPYC 9755).", "r²SCAN single points in our DFT code, with a search for lower electronic states (96 atoms): 121 s on 8 vCPUs (AMD EPYC 9755).", "the phases, bands and saddle relaxed again in PBEsol, in our DFT code, with steps from PET-MAD (96 atoms): 339 s on 8 vCPUs (AMD EPYC 9755).", "PBEsol single points in our DFT code, with a search for lower electronic states (96 atoms): 83 s on 8 vCPUs (AMD EPYC 9755).", "the phases, bands and saddle relaxed again in LDA, in our DFT code, with steps from PET-MAD (96 atoms): 393 s on 8 vCPUs (AMD EPYC 9755).", "LDA single points in our DFT code, with a search for lower electronic states (96 atoms): 73 s on 8 vCPUs (AMD EPYC 9755).", "HSE06 single points in our DFT code, with a search for lower electronic states (96 atoms): 33 s on one H100."]}